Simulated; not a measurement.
{"formula": "TlScVCl6", "space_group": "P-31c", "property": "magnetic ordering temperature, exchange couplings and magnons", "method": {"name": "r²SCAN+U+rVV10 (U = 1 eV on V) fit to collinear orders' energies, with a classical Monte Carlo", "program": "The DFT code and UppASD 6.0.2", "known_error": "On oxides and fluorides with a U it was mostly too low, and came within a quarter of the measured ordering temperature for 7 of 9 in our first test but only 1 of 11 in a second, where it gave 0.1 to 2 times the measured one, and it was far too high for a ferromagnetic iodide."}, "notes": ["These values belong to the calculated collinear order, which may well not be the real one, and another order would have others.", "The couplings are from the energies of collinear orders, with the relaxed crystal held. 9 runs were made, in cells of up to 36 atoms. The k-meshes have 8 to 32 points.", "The Curie–Weiss temperature is much rougher than an ordering temperature, and can have the wrong sign where couplings compete.", "With the same couplings, quantum spins S would have mean-field and Curie–Weiss temperatures (S + 1)/S times as large as these classical ones.", "With a U the couplings and magnons may still be too strong. Classical spins order too low, which can hide that in the temperature.", "The values leave out spin–orbit coupling.", "The remaining notes are on the crystal's structure and ground state.", "In our tests on five chlorides and bromides, the gap in r²SCAN with a U was up to 1.5 eV too narrow.", "r²SCAN+U+rVV10 can choose the wrong magnetic order, or give one to a crystal that really has none."], "caution": "Some of these results are doubtful; see the notes after them.", "structure": {"cell": {"a": 6.426, "c": 14.035}, "sites": [["Tl", "2b", 0, 0, 0], ["Sc", "2c", "1/3", "2/3", 0.25], ["V", "2d", "2/3", "1/3", 0.25], ["Cl", "12i", 0, 0.367, 0.6483]], "relaxed_in": "r²SCAN+U+rVV10 (U = 1 eV on V)", "starting_structure": "a calculated one from the Alexandria database"}, "values": {"neel_temperature_K": null}, "ground_state": {"method": "r²SCAN+U+rVV10", "program": "dft", "energy_above_hull_meV_per_atom": 23, "magnetic_order": "antiferromagnetic", "kind_of_order_is_decided_in_this_method": false}, "notes_on_the_results": {"notes": ["The fit is too poor for any of the figures below to be given as a value. Such a misfit comes from couplings of more than two spins, from orbitals that are filled differently in different orders, or from longer couplings than could be fitted.", "They are fitted to E = −Σ J e·e over pairs of unit vectors, so a positive J favours parallel spins. There are 2 couplings, out to 7.9 Å, which take in those of longer bonds. Of the couplings, 1 is too small to tell from none, and taken as none. The fit misses the energies by 0.09 meV per spin, where those energies span 0.27 meV per spin. The spins are V 3.0 μB, by the orders' net moments.", "The chief couplings in meV, each with the first atom's number of such neighbours and how their spins lie: V–V −0.02 (6 at 7.94 Å, opposed).", "All of one atom's couplings add up to: V +0.15 meV. In such a sum each counts as positive where it favours this order. In the model, parallel spins lie 0.15 meV per spin above this order, with the structure held.", "In the model this order is stable against every small turn, so no spiral, canting or other order lies lower.", "In a classical Monte Carlo (UppASD) it orders at 0.41 K, against 0.57 K in mean field. The Curie–Weiss temperature is −0.57 K for these classical spins.", "Magnons, by UppASD's linear spin-wave theory without anisotropy: their band is 0.10 meV wide, and long waves travel at 0.10 km/s in the fastest direction and 0.04 in the slowest.", "The remaining notes are on the crystal's structure and ground state.", "The magnetic order is undecided, since the lowest states are too close to rank with confidence.", "The gap depends on the order: in r²SCAN+U+rVV10 and on the same k-points, another state, with a net moment of 3.0 μB per formula unit, has a gap that is 0.09 eV narrower."]}, "run_times": {"this_property": ["r²SCAN+U+rVV10 single point, 2 runs (18 atoms, 32 k-points, spin-polarised): 34 to 39 s each on 4 vCPUs (Intel Xeon).", "r²SCAN+U+rVV10 single point, 7 runs (36 atoms, spin-polarised): from 6 s (16 k-points) to 21 s (8 k-points) on 16 vCPUs, summing to 99 s.", "UppASD, classical Heisenberg Monte Carlo temperature scan with the model's ground state and spin waves (2 spins and 6 couplings per cell, supercells of some thousands of spins): 21 s on 16 vCPUs (AMD EPYC).", "Together these used 37 vCPU-minutes."]}}